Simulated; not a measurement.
{"formula": "V3Sn", "space_group": "Cmcm", "property": "altermagnetism and spin splitting", "method": {"name": "r²SCAN", "program": "The DFT code and BoltzTraP2 26.3.1", "known_error": "Its classing of a given order agreed with a second analysis for all 137 antiferromagnets in our tests, and r²SCAN overstated the largest splitting by 40% in the one metal that we set against photoemission (Yang et al., arXiv:2405.12575)."}, "notes": ["The remaining notes are on the crystal's structure and ground state.", "r²SCAN can give a metal moments that are too large, or that the real one lacks, and can choose the wrong order."], "caution": "Some of these results are doubtful; see the notes after them.", "structure": {"cell": {"a": 5.897, "b": 9.427, "c": 4.454}, "sites": [["V", "4c", 0, 0.128, 0.25], ["V", "8g", 0.2374, 0.9136, 0.25], ["Sn", "4c", 0, 0.6629, 0.25]], "relaxed_in": "r²SCAN", "starting_structure": "a calculated one from the Open Quantum Materials Database"}, "values": {"is_altermagnet": true, "largest_spin_moment_within_a_sphere_μB": 0.95, "wave_type": "d", "mean_splitting_in_the_top_1_eV_of_filled_states_eV": 0.101, "mean_splitting_in_the_bottom_1_eV_of_empty_states_eV": 0.14, "largest_spin_polarisation_of_a_current_percent": 11, "is_clearly_below_other_sorts_of_order": false, "best_other_order_less_best_altermagnet_meV_per_magnetic_atom": -19}, "ground_state": {"method": "r²SCAN", "program": "dft", "energy_above_hull_meV_per_atom": 33, "magnetic_order": "antiferromagnetic", "kind_of_order_is_decided_in_this_method": false}, "notes_on_the_results": {"notes": ["Those differ slightly, which adds to the error of any difference between the runs, and can by itself fail a check.", "In the calculated order, spins are opposed in all of the V2–V2 pairs at 2.76 Å and in all at 2.80 Å. An element's sites are numbered as they come in the structure. The real crystal's pattern can be another.", "It is an altermagnet, of d-wave type. No translation or inversion takes one spin's atoms to the other's, but a twofold rotation does. So the two spins' bands are split, with a sign that changes across two surfaces through Γ. Of the orders that were searched, the best that isn't an altermagnet lies within 4 meV per magnetic atom of it, which is too close to rank. That compares the best order of each sort on the structure and k-points of the search's rougher runs, and so leaves out what each gains by relaxing. An order that alternates from cell to cell is no altermagnet. For each of the 5 distinct ways to double the cell, the one that is most like this order was also run, with no atom moved from this order's own relaxed structure. The lowest of those, which alternates across the (010) planes, lies 19 meV per magnetic atom lower. The energy that is given for the best other order counts the lowest of the doubled cells too.", "The splittings leave out spin–orbit coupling, and are between each band and the same band of the other spin at its k-point. A mean splitting is over a mesh of 1,009 k-points that is skewed to keep off the planes where symmetry allows no splitting. The largest splitting found in the top 1 eV of the filled states is 0.52 eV, between −0.87 and −0.35 eV from the Fermi level, at a point near k = (0.43, 0.6, 0.01). Bands are paired in order of energy, which understates a splitting where they cross. By BoltzTraP2, at 300 K and with one relaxation time for both spins, a current is polarised by up to 11%, one way roughly along [3 2 0] and the other way roughly along [3 −2 0]. Here k is in the reciprocal axes of the conventional cell.", "The remaining notes are on the crystal's structure and ground state.", "The crystal lies 33 meV per atom above another structure of this formula, a measured one (COD 1540204) in space group Pm-3n.", "The magnetic order is undecided, since the lowest states are too close to rank with confidence.", "Against the structure on which the magnetic orders were first compared, the lowest one's relaxation strains the crystal by up to 2.0% and shifts atoms by up to 0.07 Å."]}, "run_times": {"this_property": ["r²SCAN single point with band energies (8 atoms, 756 k-points, bands at 504 k-points, spin-polarised): 75 s on 16 vCPUs (Intel Xeon).", "BoltzTraP2, band interpolation and Boltzmann transport for one spin (8 atoms, 6 bands, 482 irreducible k-points): 4 s on 16 vCPUs (AMD EPYC).", "r²SCAN single point, 7 runs (spin-polarised): from 11 s (8 atoms, 384 k-points) to 2.6 min (16 atoms, 192 k-points) on 16 vCPUs (Intel Xeon), summing to 7.3 min.", "r²SCAN single point, 2 runs (16 atoms, 192 k-points, spin-polarised): 2.4 to 5.7 min each on 16 vCPUs (Intel Xeon).", "Together these used 4.5 vCPU-hours."]}}